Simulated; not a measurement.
{"formula": "RuSbS", "space_group": "P2_1/c", "property": "orbital make-up of the electronic states", "method": {"name": "r²SCAN, with Löwdin's projections of the states", "program": "our DFT code", "known_error": "In our tests on 61 crystals, our DFT code and VASP agreed within 0.05 eV on a centre and 1 point on a share nine times in ten, but another choice of orbitals often changes a share by 10 to 60% of itself, and typically moves a centre by 0.1 eV, or by 0.3 for an early metal's d and 0.7 for a metal's p."}, "notes": ["Our DFT code projects the states on free atoms' orbitals, made orthogonal by Löwdin's method, and our own script averages over energy, so counts and shares are approximate.", "A shell's centre is the mean energy of the middle 80% of its filled states, over all its element's atoms, and its marks are the means around their 10% and 90% points. Its count includes its share of the bonds, so a formally empty shell has one too.", "Energies are from the valence-band top, and states are counted down to −12 eV, or −17 for Sb 5s, Sb 5p and S 3p. A shell may have gaps between its marks, so its centre is a mean and needn't be a level. Weight in a distant band can pull a mark far out, and the centre too.", "The shares of the highest filled and the lowest empty state are means over any states that are degenerate with them. Those within 0.3 eV can differ, since a flatter band nearby can outweigh that state.", "The rest of the states lies in shells that aren't named, such as most elements' outer s, or in no orbital, as between the atoms. Most metals' empty p shells aren't projected on, so their neighbours' counts and shares take in part of that weight.", "These states are calculated without spin–orbit coupling, which would split Sb 5p."], "caution": "The crystal's structure or ground state is in some doubt; see the notes after the results.", "values": {"filled_shells": {"Ru 4d": {"electrons_per_atom": 7.3, "centre_eV": -2.29, "lower_mark_eV": -5.4, "upper_mark_eV": -0.6}, "Sb 5s": {"electrons_per_atom": 1.6, "centre_eV": -9.09, "lower_mark_eV": -11.0, "upper_mark_eV": -4.4}, "Sb 5p": {"electrons_per_atom": 3.0, "centre_eV": -3.09, "lower_mark_eV": -7.5, "upper_mark_eV": -0.7}, "S 3p": {"electrons_per_atom": 4.3, "centre_eV": -4.55, "lower_mark_eV": -6.7, "upper_mark_eV": -1.4}}, "shares_within_0.3_eV_of_the_valence_band_top_percent": {"Ru 4d": 62, "Sb 5p": 18, "S 3p": 14, "Sb 5s": 1, "the rest": 5}, "shares_within_0.3_eV_of_the_conduction_band_bottom_percent": {"Ru 4d": 60, "S 3p": 23, "Sb 5p": 8, "Sb 5s": 4, "the rest": 5}, "shares_of_the_highest_filled_state_percent": {"Ru 4d": 52, "Sb 5p": 24, "S 3p": 19, "the rest": 4}, "shares_of_the_lowest_empty_state_percent": {"Ru 4d": 68, "S 3p": 24, "Sb 5p": 5, "the rest": 2}}, "structure": {"cell": {"a": 6.22, "b": 6.159, "c": 6.232, "beta": 111.59}, "sites": [["Ru", "4e", 0.2041, 0.0124, 0.1974], ["Sb", "4e", 0.3505, 0.6288, 0.1291], ["S", "4e", 0.1471, 0.1322, 0.8203]], "relaxed_in": "r²SCAN", "starting_structure": "a calculated one from the Materials Project"}, "ground_state": {"method": "r²SCAN", "program": "our DFT code", "energy_above_hull_meV_per_atom": 0, "magnetic_order": "none"}, "notes_on_the_results": {"notes": ["The remaining notes are on the crystal's structure and ground state.", "Without spin–orbit coupling, a narrow gap in r²SCAN of a compound of Sb, Te, Hg or Tl can be too wide as well as too narrow."]}, "run_times": {"this_property": ["Our DFT code, r²SCAN single point with density of states (12 atoms, 100 k-points, 900-point k-mesh for the density of states): 24 s on 16 vCPUs (AMD EPYC)."]}}